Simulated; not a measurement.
{"formula": "RbTi5Se8", "space_group": "C2/m", "property": "a calculation that gave no result", "of": {"calculation": "small strains"}, "method": {"name": "small strains, for the crystal as relaxed in r²SCAN", "program": "The DFT code for the ground state"}, "notes": ["The remaining notes are on the crystal's structure and ground state.", "Without a U, r²SCAN can turn an insulating sulfide or selenide with moments into a metal, as r²SCAN did GaV₄S₈ in our tests, though most such metals had no gap in HSE06 either.", "r²SCAN can give a metal moments that are too large, or that the real one lacks, and can choose the wrong order."], "caution": "The crystal's structure or ground state is in some doubt; see the notes after the results.", "structure": {"cell": {"a": 19.044, "b": 3.663, "c": 9.202, "beta": 104.34}, "sites": [["Rb", "2a", 0, 0, 0], ["Ti", "2d", 0, 0.5, 0.5], ["Ti", "4i", 0.1554, 0, 0.494], ["Ti", "4i", 0.2087, 0, 0.8515], ["Se", "4i", 0.0735, 0, 0.6702], ["Se", "4i", 0.2597, 0, 0.3384], ["Se", "4i", 0.3377, 0, 0.0036], ["Se", "4i", 0.412, 0, 0.6766]], "relaxed_in": "r²SCAN", "starting_structure": "a calculated one from the Materials Project"}, "ground_state": {"method": "r²SCAN", "program": "dft", "energy_above_hull_meV_per_atom": 0, "magnetic_order": "antiferromagnetic", "kind_of_order_is_decided_in_this_method": false}, "notes_on_the_results": {"notes": ["A strained cell's calculation didn't finish.", "The remaining notes are on the crystal's structure and ground state.", "The magnetic order is undecided, since the lowest states are too close to rank with confidence."]}, "run_times": {"this_calculation": ["r²SCAN relaxation in a fixed cell for the elastic constants, out of memory (28 atoms, 13×13×13 k-mesh, spin-polarised): 52 s on 16 vCPUs (AMD EPYC)."]}}